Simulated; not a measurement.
{"formula": "FeCr2S4", "space_group": "Fd-3m", "property": "sound speeds, the Debye temperature, and rough estimates of the thermal conductivity", "method": {"name": "Christoffel's equation for sound, starting from the crystal as relaxed in PBE+D3", "program": "dft", "in_general": "The elastic constants, from strained cells in the ground state's own method, give the speeds and the Debye temperature. Cahill's model gives the conductivity of a glass, and Slack's formula a rough one for the crystal, with no scattering calculated and the anharmonicity guessed from Poisson's ratio. In our test on 51 measured crystals, with r²SCAN's elastic constants, Slack's was typically off by a factor of 2.6, either way. The ground state's own program gives the stresses. Our own scripts fit the elastic constants to them, and apply the published formulas.", "caveats": ["The ground state's runs didn't search the filling of the open d or f shell, so a state of lower energy, perhaps with a gap, may have been missed."]}, "caution": "Some of these results are doubtful; see the notes after them.", "values": {"longitudinal_sound_speed_of_a_polycrystal_in_km/s": null, "shear_sound_speed_of_a_polycrystal_in_km/s": null, "Debye_mean_of_the_sound_speeds_in_km/s": null, "highest_sound_speed_in_any_direction_in_km/s": null, "lowest_sound_speed_in_any_direction_in_km/s": null, "acoustic_impedance_of_a_polycrystal_in_MRayl": null, "Debye_temperature_from_the_elastic_constants_in_K": null, "least_lattice_thermal_conductivity_at_300_K_by_Cahill's_model_in_W/(m_K)": null, "lattice_thermal_conductivity_at_300_K_by_Slack's_formula_in_W/(m_K)": null}, "structure": {"origin_choice": 2, "cell": {"a": 9.899}, "sites": [["Fe", "8a", 0.125, 0.125, 0.125], ["Cr", "16d", 0.5, 0.5, 0.5], ["S", "32e", 0.2568, 0.2568, 0.2568]], "relaxed_in": "PBE+D3", "starting_structure": "a measured one from the Crystallography Open Database"}, "notes_on_the_results": {"notes": ["Sound, from the elastic constants by the DFT code's PBE+D3: not settled. The energy jumps in a strained cell, as it does where the electrons end in another state, so the stresses give no reliable elastic constants."], "on_the_method": {"caveats": ["D3's coefficients change steeply with this crystal's size, which may have given it a false cell, energy, modulus or magnetic order."]}}, "run_times": {"this_calculation": ["PBE+D3 relaxation in a fixed cell for the elastic constants, 3 runs (14 atoms, 10×10×10 k-mesh, spin-polarised): from 9 s (1 step) to 13 min (17 steps) on 16 vCPUs, summing to 15 min."]}}